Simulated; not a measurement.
{"formula": "K2Se5", "space_group": "P2_12_12_1", "property": "band gap", "method": {"name": "HSE06, without phonons or spin–orbit coupling, but for the values that name the coupling", "program": "dft", "known_error": "In our tests on 150 semiconductors to which it gave 1 to 4 eV, HSE06 missed the measured gap by 0.3 eV on average, and was up to about 1 eV too narrow in ionic ones."}, "notes": ["HSE06's band edges were sought on its k-mesh, at points where the ground state's bands lie at or near their edges, and where its own levels pointed to a narrower gap. So a place that symmetry doesn't fix is usually taken from those bands, and is only rough.", "Coordinates of k are in the reciprocal axes of the conventional cell."], "caution": "The crystal's structure or ground state is in some doubt; see the notes after the results.", "values": {"band_gap_eV": 1.59, "gap_type": "indirect", "valence_top_at": "Γ", "conduction_bottom_at": "near k = (0, 0.26, 0)", "least_direct_gap_eV": 1.63, "least_direct_gap_at": "near k = (0, 0.29, 0)", "band_gap_with_spin_orbit_eV": 1.56}, "structure": {"cell": {"a": 6.629, "b": 6.959, "c": 17.602}, "sites": [["K", "4a", 0.0936, 0.2427, 0.16], ["K", "4a", 0.1161, 0.414, 0.5071], ["Se", "4a", 0.0341, 0.6218, 0.7929], ["Se", "4a", 0.0815, 0.7452, 0.1651], ["Se", "4a", 0.0818, 0.3541, 0.875], ["Se", "4a", 0.098, 0.923, 0.5136], ["Se", "4a", 0.2442, 0.8631, 0.8479]], "relaxed_in": "r²SCAN+rVV10", "starting_structure": "a calculated one from the Materials Project"}, "ground_state": {"method": "r²SCAN+rVV10", "program": "dft", "energy_above_hull_meV_per_atom": 8, "band_gap_eV": 1.04, "magnetic_order": "none"}, "notes_on_the_results": {"notes": ["At their nearest, the two edges' k-points lie 0.23 Å⁻¹ apart.", "The gap with spin–orbit coupling is HSE06's, less the 0.03 eV that the coupling takes from the gap in r²SCAN on this structure.", "The remaining notes are on the crystal's structure and ground state.", "The crystal lies 8 meV per atom above another structure of this formula, one from Alexandria in space group C2/m."]}, "run_times": {"this_property": ["HSE06 single point with band energies (28 atoms, 12 k-points, bands at 8 k-points): 1.8 min on 32 vCPUs (Intel Xeon).", "r²SCAN single point, 2 runs (28 atoms): 49 s (12 k-points) and 1.9 min (60 k-points) on 4 vCPUs (Intel Xeon).", "r²SCAN single point with band energies, 2 runs (28 atoms, 12 k-points): 41 s (bands at 29 k-points) and 42 s (bands at 33 k-points) on 16 vCPUs.", "r²SCAN+SOC single point with band energies (28 atoms, 12 k-points, with a search for the band edges over many further k-points): 6.9 min on 16 vCPUs (Intel Xeon).", "Together these used 3.4 vCPU-hours.", "Of these, the runs added for a study of the band edges with spin–orbit coupling (methods run: r²SCAN, r²SCAN+SOC) used 2.4 vCPU-hours.", "A calculation may also rest on runs that weren't added for it."]}}